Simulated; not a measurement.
{"formula": "TiRuIrAl", "space_group": "F-43m", "property": "phonon spectrum", "method": {"name": "harmonic phonons by finite displacements in r²SCAN", "program": "The DFT code for the forces and phonopy 4.13 for the interpolation, with our own scripts for the force constants and sums", "known_error": "In our tests of r²SCAN on insulators without moments, the highest optical frequency at Γ, without any longitudinal shift, was typically 1.3% from the measured one (91 crystals) and the entropy at 298 K 1.2% (62), with nine in ten within about 6 and 4%, but one soft polar mode was 30% too low."}, "notes": ["The force constants are from frozen waves at 8 distinct wavevectors, on a superlattice that is at least 17 Å across.", "The LO–TO splitting is from Born charges and ε∞ found by perturbation theory with r²SCAN.", "The optical frequencies at Γ are without the shift of the longitudinal modes.", "The sums over the modes are given whether or not the crystal survives to each temperature, and leave out anharmonicity and thermal expansion.", "An instability between the calculated wavevectors could be missed, as could a weak one to a uniform strain.", "The Debye temperature is that of a Debye spectrum with the same mean frequency, and can lie far from the usual one, which rests on the sound waves.", "The dispersion's lines are in the reciprocal axes of the conventional cell, and run from Γ up to the wave that doubles the primitive cell. A point with * is interpolated, which is least sure for the lowest branches, and can make a real mode imaginary. At ζ = 0 the longitudinal modes have their shift for that direction.", "The values leave out spin–orbit coupling.", "The remaining notes are on the crystal's structure and ground state.", "In an intermetallic compound, boride, carbide or silicide of a transition metal, the gap in r²SCAN can be too wide as well as too narrow."], "structure": {"cell": {"a": 6.061}, "sites": [["Ti", "4a", 0, 0, 0], ["Ru", "4c", 0.25, 0.25, 0.25], ["Ir", "4d", 0.75, 0.75, 0.75], ["Al", "4b", 0.5, 0.5, 0.5]], "relaxed_in": "r²SCAN", "starting_structure": "a calculated one from the Open Quantum Materials Database"}, "values": {"has_imaginary_modes": false, "highest_frequency_cm-1": 428, "optical_frequencies_at_gamma_cm-1": [218, 218, 218, 262, 262, 262, 329, 329, 329], "highest_longitudinal_frequency_at_gamma_cm-1": 347, "frequencies_at_zone_boundary_cm-1": {"L": [128, 128, 157, 177, 177, 224, 268, 268, 319, 324, 324, 338], "X": [131, 131, 150, 181, 181, 223, 241, 251, 251, 337, 337, 428]}, "dispersion_cm-1": {"(ζ, 0, 0)": {"ζ = 0": [0, 0, 0, 218, 218, 220, 262, 262, 309, 329, 329, 347], "ζ = 1/4*": [49, 49, 83, 210, 210, 216, 258, 258, 305, 330, 330, 364], "ζ = 1/2": [93, 93, 139, 195, 195, 209, 258, 258, 284, 334, 334, 400], "ζ = 3/4*": [122, 122, 155, 184, 184, 214, 254, 256, 256, 336, 336, 423], "ζ = 1": [131, 131, 150, 181, 181, 223, 241, 251, 251, 337, 337, 428]}, "(ζ, ζ, 0)": {"ζ = 0": [0, 0, 0, 218, 218, 220, 262, 262, 309, 329, 329, 347], "ζ = 1/4*": [68, 68, 111, 204, 209, 209, 256, 268, 308, 327, 332, 358], "ζ = 1/2": [113, 117, 153, 187, 192, 209, 255, 267, 295, 323, 348, 360], "ζ = 3/4*": [133, 138, 145, 180, 201, 202, 247, 257, 270, 332, 348, 392], "ζ = 1": [131, 131, 150, 181, 181, 223, 241, 251, 251, 337, 337, 428]}, "(ζ, ζ, ζ)": {"ζ = 0": [0, 0, 0, 218, 218, 220, 262, 262, 309, 329, 329, 347], "ζ = 1/8*": [43, 43, 72, 214, 214, 214, 263, 263, 310, 329, 329, 350], "ζ = 1/4": [82, 82, 127, 202, 202, 207, 264, 264, 313, 327, 327, 350], "ζ = 3/8*": [113, 113, 152, 187, 187, 215, 266, 266, 317, 325, 325, 343], "ζ = 1/2": [128, 128, 157, 177, 177, 224, 268, 268, 319, 324, 324, 338]}}, "density_of_states": {"bin_width_cm-1": 25, "percent_of_modes": [0, 0, 1, 2, 6, 12, 4, 15, 10, 1, 17, 5, 3, 14, 6, 2, 1, 0]}, "mean_frequency_cm-1": 235, "mean_frequency_by_element_cm-1": {"Ti": 275, "Ru": 200, "Ir": 145, "Al": 319}, "debye_temperature_of_the_mean_frequency_K": 450, "widest_gap_cm-1": 20, "branch_groups": [{"branches": 3, "range_cm-1": [0, 157], "kinetic_energy_percent": {"Ir": 83, "Ru": 10}}, {"branches": 3, "range_cm-1": [177, 224], "kinetic_energy_percent": {"Ru": 78, "Ir": 12}}, {"branches": 6, "range_cm-1": [241, 428], "kinetic_energy_percent": {"Al": 47, "Ti": 45}}], "zero_point_energy_meV_per_atom": 43.7, "vibrational_free_energy_meV_per_atom": {"50 K": 44, "100 K": 42, "200 K": 30, "298 K": 8, "600 K": -99, "1000 K": -299}, "vibrational_entropy_J_per_K_mol_atoms": {"50 K": 1.1, "100 K": 5.9, "200 K": 16.8, "298 K": 25.2, "600 K": 41.5, "1000 K": 54.0}, "isochoric_heat_capacity_J_per_K_mol_atoms": {"50 K": 3.3, "100 K": 11.2, "200 K": 19.5, "298 K": 22.2, "600 K": 24.2, "1000 K": 24.7}, "isochoric_specific_heat_at_298_K_J_per_g_K": 0.241, "mean_on_site_force_constant_N_per_m": {"Ti": 224, "Ru": 251, "Ir": 260, "Al": 167}, "rms_displacement_along_one_axis_at_298_K_Å": {"Ti": 0.055, "Ru": 0.05, "Ir": 0.05, "Al": 0.062}, "rms_displacement_along_one_axis_at_0_K_Å": {"Ti": 0.037, "Ru": 0.03, "Ir": 0.026, "Al": 0.046}}, "ground_state": {"method": "r²SCAN", "program": "dft", "energy_above_hull_meV_per_atom": 0, "magnetic_order": "none"}, "notes_on_the_results": {"notes": ["The zone's boundary is listed only where a wave doubles the cell. The softest mode there has 90% of its kinetic energy on Ir, and moves the atoms mostly across the wavevector. Ir moves furthest."]}, "run_times": {"this_property": ["r²SCAN single point, 5 runs (4 atoms, 1,024 k-points): 7 to 31 s each on 4 vCPUs (AMD EPYC), summing to 2.0 min.", "r²SCAN single point, 27 runs: from 15 s (8 atoms, 512 k-points) to 37 s (16 atoms, 256 k-points) on 16 vCPUs (AMD EPYC), summing to 11 min.", "r²SCAN DFPT permittivity and Born charges with their ground state (4 atoms, 9×9×9 k-mesh, 14×14×14 k-mesh for the density and further k-points of its own for the field's response): 32 s on 4 vCPUs (AMD EPYC).", "phonopy, phonon spectrum and thermal properties from given force constants (4 atoms): 2 s on 4 vCPUs (Intel Xeon).", "phonopy, phonon density of states from given force constants (4 atoms): 2 s on 4 vCPUs (Intel Xeon).", "phonopy, phonon dispersion from given force constants (4 atoms): 2 s on 4 vCPUs (Intel Xeon).", "Together these used 3.1 vCPU-hours."]}}